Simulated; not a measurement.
{"formula": "Rb2NiFeS4", "space_group": "Fddd", "property": "relaxed structure and formation energy", "method": {"name": "r²SCAN+rVV10", "program": "dft"}, "notes": ["A learned potential took the relaxation's first steps, and DFT finished it. No distortion of lower symmetry was looked for, except any that an order of spins or orbitals brings, so the crystal may be unstable against one.", "The hull is built from a list of measured and predicted phases of these elements, in the same method. Most of those were relaxed by a learned potential and then loosely by DFT, which in a few left the potential's cell as it was.", "In our tests the cohesive energies of 22 transition metals missed by 0.4 eV per atom on average, and a compound carries its elements' errors in proportion.", "Our list of phases has no other structure of this formula, so none was compared.", "r²SCAN's large moments can open a gap in a chalcogenide or pnictide of Fe, Co or Ni that is really a metal, as FeSe is, though a real gap may also be over twice as wide.", "r²SCAN+rVV10 can choose the wrong magnetic order, or give one to a crystal that really has none."], "structure": {"origin_choice": 2, "cell": {"a": 5.457, "b": 12.971, "c": 23.032}, "sites": [["Rb", "16g", 0.125, 0.125, 0.4464], ["Ni", "8a", 0.125, 0.125, 0.125], ["Fe", "8b", 0.125, 0.125, 0.625], ["S", "32h", 0.1264, 0.2811, 0.928]], "relaxed_in": "r²SCAN+rVV10", "before_relaxation": {"source": "a calculated one from the Alexandria database", "space_group": "Fddd", "origin_choice": 2, "cell": {"a": 5.38, "b": 13.458, "c": 23.353}, "sites": [["Rb", "16g", 0.125, 0.125, 0.4461], ["Ni", "8a", 0.125, 0.125, 0.125], ["Fe", "8b", 0.125, 0.125, 0.625], ["S", "32h", 0.1194, 0.2841, 0.927]]}}, "values": {"formation_energy_eV_per_atom": -0.909, "energy_above_hull_meV_per_atom": 54, "cohesive_energy_eV_per_atom": 3.88, "band_gap_eV": 0.26, "gap_is_direct": false, "least_direct_gap_eV": 0.32, "density_g_per_cm3": 3.37, "volume_Å3_per_atom": 25.48, "magnetic_order": "ferrimagnetic", "kind_of_order_is_decided_in_this_method": true, "net_moment_μB_per_formula_unit": 2.0, "dimensions_of_bonding": 3, "is_polar": false, "nearest_neighbours_Å": {"Ni–S": 2.19, "Fe–S": 2.2, "Rb–S": 3.42}, "neighbours": {"Rb": "8 S (2 at 3.42, 4 at 3.43 and 2 at 3.51 Å)", "Ni": "4 S at 2.19 Å and 2 Fe at 2.73 Å [NiS₄ tetrahedron, angles 104 to 113°]", "Fe": "4 S at 2.20 Å and 2 Ni at 2.73 Å [FeS₄ tetrahedron, angles 103 to 113°]", "S": "1 Ni at 2.19 Å, 1 Fe at 2.20 Å (Ni–S–Fe 77°) and 4 Rb (1 at 3.42, 2 at 3.43 and 1 at 3.51 Å)"}, "shortest_distances_of_other_pairs_Å": {"Rb–Ni": 3.88, "Rb–Fe": 3.88}, "lowest_mixture_of_other_formulas": [{"formula": "RbFeS2", "space_group": "C2/c", "share_of_atoms": 0.5, "formation_energy_eV_per_atom": -1.054, "structure_is_from": "the Materials Project"}, {"formula": "Rb2Ni3S4", "space_group": "Fmmm", "share_of_atoms": 0.338, "formation_energy_eV_per_atom": -0.879, "structure_is_from": "the Materials Project"}, {"formula": "Rb2S3", "space_group": "Cmc2_1", "share_of_atoms": 0.125, "formation_energy_eV_per_atom": -0.976, "structure_is_from": "the Materials Project"}, {"formula": "NiS2", "space_group": "Pa-3", "share_of_atoms": 0.037, "formation_energy_eV_per_atom": -0.46, "structure_is_from": "the Materials Project"}], "energy_above_that_mixture_meV_per_atom": 54}, "notes_on_the_results": {"notes": ["Through its 4 S, Ni shares edges with 2 Fe. Through its 4 S, Fe shares edges with 2 Ni. That count leaves out Rb.", "The formation energy is relative to bcc Rb, ferromagnetic fcc Ni, ferromagnetic bcc Fe and orthorhombic S₈.", "The band gap is indirect, from a point near k = (0.5, 0.04, 0.58) to a point near k = (0.05, 1, 1). Both edges of the gap belong to the majority spin. The least direct gap within one spin lies at a point near k = (0.48, 0.05, 0.48). Here k is in the reciprocal axes of the conventional cell."], "on_the_method": {"known_error": "On compounds with a large volume per atom in our tests, it missed measured formation enthalpies by 0.06 eV per atom and volumes by 1.7% on average. Its competing phases and elements may have used any of our builds. Put on one zero, their energies agreed within 0.13 meV per atom in nine of ten, but about one magnetic run in fifty ended in another state."}}, "run_times": {"relaxation_and_ground_state": ["The learned potential PET-OMat, first guess at the structure, which DFT may not use (16 atoms): 6 s on 4 vCPUs (Intel Xeon).", "r²SCAN+rVV10 single point (16 atoms, 20 k-points, spin-polarised): 11 min on 4 vCPUs (Intel Xeon).", "r²SCAN+rVV10 single point, 2 runs (spin-polarised, light settings): 46 s (16 atoms, 48 k-points) and 79 s (32 atoms, 24 k-points) on 16 vCPUs (Intel Xeon).", "r²SCAN+rVV10 relaxation (16 atoms, 48 k-points, spin-polarised, 6 steps): 34 s on 16 vCPUs (Intel Xeon).", "r²SCAN+rVV10 single point, 16 runs (spin-polarised): from 10 s (16 atoms, 72 k-points, light settings) to 47 s (16 atoms, 160 k-points) on 16 vCPUs, summing to 5.5 min.", "r²SCAN+rVV10 single point (16 atoms, 48 k-points, light settings): 19 s on 4 vCPUs (Intel Xeon).", "r²SCAN+rVV10 single point with band energies, 3 runs (16 atoms, 160 k-points, spin-polarised): from 23 s (bands at 75 k-points) to 67 s (bands at 61 k-points) on 16 vCPUs, summing to 2.2 min.", "Together these used 3.5 vCPU-hours."]}}